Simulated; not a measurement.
{"material": "amorphous B₄₆Si₃₁Zr₂₃ oxide", "family": "silicate glasses and oxynitrides", "design": {"base": "B", "second": "Si", "second_percent": 31, "third": "Zr", "third_percent": 23, "fourth": null, "fourth_percent": 0, "nitrogen": 0}, "nominal_atomic_percent": {"B": 16.61, "O": 63.9, "Si": 11.19, "Zr": 8.3}, "method": "One cell of this glass, which learned potentials quenched from the melt and DFT then relaxed. One cell's values scatter about the glass's. Springs kept the hot anions from pairing. So fast a quench leaves more disorder than a real glass has, and the composition may really crystallise or unmix. VASP then calculated the cells in r²SCAN+rVV10 at one k-point, without spin. A cell counts as relaxed if no force is over 0.15 eV/Å. A learned potential proposes how the ions follow a strain or a field, and directions in which it slides are pinned. That can leave one cell's modulus a fifth too high. The moduli are Voigt's averages, an upper bound. Neighbours are counted within 1.32 times the cation's usual distance to its three nearest anions, and their means are over the cations. The mean bond length averages each kind of bond's median. The formation energy is from the elements' crystals and molecules, whose runs had their own cutoff and k-meshes, with no correction. The electrons' responses are plain r²SCAN's. The spectrum is of independent electrons on a finer mesh, with the empty bands raised by HSE06's shift. Tauc's line is fitted where α is 30,000 to 200,000 per cm, and no gap is given where it ends well below the cells' lowest transitions. The index is at 633 nm, from ε∞ in a finite field, with that spectrum's dispersion.", "check_against_measurements": {"summary": "Against measurements on dense films and bulk glasses of oxides and oxynitrides, this method's mean error, and its root-mean-square error in a change, were: density 1% low and 5% (45 cases); Young's modulus 18% low and 21% (29 cases); index 1% high and 3% (34 cases); dielectric constant κ 3% low and 37% (76 cases); Tauc gap 13% low and 23% (31 cases, and 1 with no value). Over amorphous materials of all sorts, they were 1% high and 2% for 50 bond lengths, and 1% high and 13% for 53 coordination numbers. No formation energy or thermal conductivity was compared.", "properties": {"density": {"bar": "met", "least_change_taken_as_resolved": "12%"}, "Young's modulus": {"bar": "missed, with an error in a change of 21% (23% among films), against a bar of 11% and 64% for predicting no change", "least_change_taken_as_resolved": "26%"}, "refractive index": {"bar": "missed, with an error in a change of 4.1% among films, against a bar of 3.5% and 19% for predicting no change", "least_change_taken_as_resolved": "7%"}, "dielectric constant κ": {"bar": "missed, with an error in a change of 37% (45% among films), against a bar of 15% and 90% for predicting no change", "least_change_taken_as_resolved": "57%"}, "Tauc gap": {"bar": "missed, with an error in a change of 23%, against a bar of 9% and 39% for predicting no change", "least_change_taken_as_resolved": "26%"}, "mean bond length": {"bar": "missed, with an error in a change of 2.7% among films, against a bar of 2% and 22% for predicting no change", "least_change_taken_as_resolved": "4%"}, "mean coordination number": {"bar": "missed, with an error in a change of 13% (15% among films), against a bar of 10% and 69% for predicting no change", "least_change_taken_as_resolved": "17%"}}}, "atoms_in_the_cell": {"B": 16, "O": 62, "Si": 11, "Zr": 8}, "density_g_per_cm3": 2.74, "mean_coordination": 3.914, "mean_bond_length_angstrom": 1.669, "formation_energy_ev_per_atom": -2.91, "static_dielectric_constant": 5.872, "refractive_index": 1.616, "tauc_gap_ev": 5.939, "electronic_dielectric_constant": 2.564, "hse06_gap_between_levels_at_gamma_ev": 5.859, "failures": ["It gave no elastic constants. They came out unstable, which this method's noise can cause."], "structure_from_the_learned_potential": {"cubic_cell_side_angstrom": 11.009, "positions_angstrom": {"B": [[5.157, 2.228, 7.356], [2.408, 0.285, 6.067], [7.023, 0.665, 3.015], [9.439, 4.091, 9.128], [4.468, 4.954, 9.688], [8.025, 9.28, 10.599], [8.612, 0.035, 6.129], [1.064, 7.737, 9.886], [0.43, 7.807, 7.448], [0.654, 2.63, 3.284], [5.561, 10.923, 7.151], [10.844, 6.773, 0.823], [8.078, 3.709, 0.052], [3.713, 9.518, 6.766], [10.122, 9.309, 0.906], [0.314, 7.483, 4.932]], "O": [[10.583, 5.706, 1.584], [4.174, 9.718, 10.875], [6.769, 9.76, 10.853], [0.753, 7.321, 6.229], [8.843, 1.351, 6.242], [5.636, 1.163, 6.597], [5.132, 3.852, 4.391], [5.03, 9.884, 6.38], [10.437, 8.654, 7.689], [5.61, 8.5, 1.81], [2.418, 10.701, 4.832], [4.427, 4.036, 10.696], [7.996, 8.639, 3.167], [8.241, 0.615, 2.398], [8.864, 2.647, 0.339], [1.138, 7.267, 8.565], [9.3, 5.634, 4.832], [6.668, 5.613, 5.725], [6.436, 7.682, 7.836], [0.969, 1.707, 8.535], [5.615, 8.18, 4.325], [10.399, 2.752, 2.695], [10.979, 10.181, 1.512], [8.503, 6.171, 7.555], [10.427, 8.435, 4.499], [5.794, 1.735, 0.095], [9.108, 2.897, 8.522], [4.487, 1.983, 8.507], [1.133, 3.736, 3.867], [8.853, 10.444, 4.92], [6.911, 4.031, 0.681], [5.729, 7.356, 10.542], [2.032, 1.584, 6.163], [8.448, 4.61, 10.042], [4.268, 5.781, 6.033], [5.793, 10.666, 8.453], [10.557, 4.756, 8.938], [0.494, 1.129, 0.095], [3.469, 8.227, 6.765], [0.813, 6.61, 4.021], [5.645, 5.078, 8.995], [6.251, 10.58, 3.271], [1.268, 1.419, 3.141], [8.109, 8.021, 5.689], [8.324, 3.828, 6.274], [2.002, 3.924, 7.513], [8.268, 8.212, 9.773], [4.719, 3.181, 1.996], [1.644, 3.482, 10.379], [3.889, 1.548, 3.808], [3.392, 5.712, 9.425], [2.766, 0.941, 10.367], [5.38, 3.487, 6.92], [8.145, 10.358, 7.199], [10.183, 7.959, 0.994], [0.755, 6.685, 10.761], [9.089, 9.935, 0.212], [6.535, 1.891, 3.377], [10.826, 2.929, 6.471], [2.822, 10.627, 2.227], [2.848, 10.547, 7.127], [1.334, 8.968, 10.297]], "Si": [[5.474, 8.778, 0.234], [6.364, 8.958, 3.153], [5.318, 4.606, 5.783], [5.072, 2.578, 3.439], [5.479, 3.24, 0.596], [1.462, 1.94, 10.056], [9.28, 2.723, 6.908], [1.231, 2.565, 7.167], [8.277, 5.437, 6.09], [8.866, 8.854, 4.53], [2.64, 0.592, 3.497]], "Zr": [[9.782, 1.275, 1.426], [4.806, 0.56, 9.891], [1.565, 5.02, 9.089], [6.98, 6.399, 9.317], [10.711, 5.107, 3.495], [5.281, 7.502, 6.138], [1.876, 10.454, 0.522], [8.445, 8.466, 7.621]]}}, "structure_relaxed_by_dft": {"cubic_cell_side_angstrom": 11.013, "positions_angstrom": {"B": [[5.174, 2.233, 7.365], [2.437, 0.293, 6.078], [7.022, 0.66, 3.019], [9.437, 4.1, 9.118], [4.458, 4.939, 9.699], [8.034, 9.269, 10.614], [8.584, 0.036, 6.118], [1.048, 7.756, 9.888], [0.433, 7.828, 7.436], [0.658, 2.619, 3.284], [5.587, 10.924, 7.153], [10.848, 6.769, 0.83], [8.075, 3.707, 0.046], [3.74, 9.522, 6.782], [10.135, 9.312, 0.93], [0.316, 7.502, 4.919]], "O": [[10.585, 5.682, 1.572], [4.177, 9.722, 10.864], [6.777, 9.749, 10.867], [0.764, 7.34, 6.216], [8.811, 1.352, 6.25], [5.651, 1.165, 6.602], [5.134, 3.85, 4.408], [5.065, 9.875, 6.382], [10.428, 8.667, 7.67], [5.604, 8.5, 1.803], [2.425, 10.7, 4.843], [4.428, 4.007, 10.696], [7.987, 8.632, 3.159], [8.238, 0.613, 2.39], [8.86, 2.644, 0.33], [1.127, 7.296, 8.564], [9.309, 5.662, 4.835], [6.673, 5.617, 5.734], [6.442, 7.675, 7.843], [0.98, 1.702, 8.529], [5.608, 8.168, 4.319], [10.404, 2.73, 2.688], [10.982, 10.205, 1.53], [8.517, 6.181, 7.553], [10.418, 8.448, 4.499], [5.81, 1.722, 0.117], [9.108, 2.901, 8.515], [4.496, 1.988, 8.516], [1.128, 3.728, 3.882], [8.833, 10.449, 4.909], [6.908, 4.038, 0.674], [5.724, 7.351, 10.536], [2.058, 1.593, 6.166], [8.449, 4.612, 10.037], [4.267, 5.786, 6.047], [5.786, 10.674, 8.465], [10.549, 4.775, 8.909], [0.498, 1.131, 0.086], [3.482, 8.231, 6.795], [0.808, 6.629, 3.995], [5.64, 5.076, 9.005], [6.247, 10.575, 3.274], [1.284, 1.411, 3.131], [8.093, 8.026, 5.689], [8.342, 3.839, 6.266], [1.993, 3.935, 7.51], [8.277, 8.202, 9.783], [4.725, 3.184, 2.01], [1.625, 3.499, 10.368], [3.895, 1.543, 3.817], [3.381, 5.705, 9.447], [2.771, 0.961, 10.38], [5.406, 3.495, 6.935], [8.108, 10.348, 7.182], [10.219, 7.965, 1.049], [0.737, 6.695, 10.754], [9.103, 9.923, 0.217], [6.537, 1.887, 3.392], [10.828, 2.905, 6.465], [2.843, 10.63, 2.223], [2.895, 10.571, 7.142], [1.307, 8.989, 10.309]], "Si": [[5.467, 8.776, 0.227], [6.355, 8.955, 3.149], [5.32, 4.61, 5.796], [5.075, 2.577, 3.454], [5.482, 3.233, 0.607], [1.464, 1.95, 10.052], [9.28, 2.718, 6.899], [1.238, 2.565, 7.158], [8.285, 5.448, 6.092], [8.855, 8.855, 4.524], [2.65, 0.582, 3.502]], "Zr": [[9.781, 1.266, 1.418], [4.807, 0.569, 9.906], [1.55, 5.042, 9.077], [6.98, 6.384, 9.325], [10.723, 5.114, 3.5], [5.296, 7.504, 6.142], [1.87, 10.471, 0.531], [8.437, 8.468, 7.629]]}}, "run_times": ["melt and quench on the learned potential PET-MAD-S 1.6 (with VASP's single points, to correct its pressure), 6 runs (97 atoms): 2,841 to 3,114 s each on 4 vCPUs (Intel Xeon).", "r²SCAN+rVV10 relaxation in VASP, 6 runs (97 atoms): 246 to 377 s each on 16 vCPUs (AMD EPYC, Intel Xeon).", "r²SCAN response to a field in VASP, 4 runs (97 atoms): 883 to 1,540 s each on 16 vCPUs (Intel Xeon).", "r²SCAN response to a field in VASP (again, by damped steps, as the Born charges had missed their sum rule), 3 runs (97 atoms): 1,080 to 2,720 s each on 16 vCPUs (AMD EPYC, Intel Xeon).", "r²SCAN+rVV10 force constants in VASP, 4 runs (97 atoms): 456 to 765 s each on 16 vCPUs (AMD EPYC, Intel Xeon).", "r²SCAN+rVV10 elastic constants in VASP, 5 runs (97 atoms): 722 to 1,010 s each on 16 vCPUs (AMD EPYC, Intel Xeon).", "HSE06 levels in VASP, 4 runs (97 atoms): 101 to 162 s each on 16 vCPUs (AMD EPYC, Intel Xeon).", "r²SCAN optical spectrum in VASP, 4 runs (97 atoms): 413 to 705 s each on 16 vCPUs (AMD EPYC, Intel Xeon).", "r²SCAN+rVV10 elastic constants in VASP, with no result: 1,069 s on 16 vCPUs (AMD EPYC)."]}